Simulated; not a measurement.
{"formula": "HfMnPt2", "space_group": "P4/mmm", "property": "magnetic ground state among collinear orders", "method": {"name": "r²SCAN", "program": "dft", "known_error": "On metals of V to Ni other than oxides and halides in our tests, it told rightly whether a magnet has a net moment or is an antiferromagnet in 82 of 96, made strong magnets' net moments 14% too large on average, and gave moments to 13 of 22 that have no magnetic order. Its competing phases and elements may have used any of our builds. Put on one zero, their energies agreed within 0.13 meV per atom in nine of ten, but about one magnetic run in fifty ended in another state."}, "notes": ["The moments are spins alone, and a site's is that within a sphere whose radius is about 0.4 of its atom's shortest bond.", "The values with spin–orbit coupling rest on a further run, with no atom moved and the spins started along c. All the others leave it out.", "Moments that are too large can reverse the polarisation's sign, as they do in iron.", "In our tests r²SCAN made most magnetic metals' net moments too large, a few by over half. A weak moment can be several times too large, and even a large one may not be real."], "caution": "Some of these results are doubtful; see the notes after them.", "structure": {"cell": {"a": 3.401, "c": 5.732}, "sites": [["Hf", "1a", 0, 0, 0], ["Mn", "1b", 0, 0, 0.5], ["Pt", "2h", 0.5, 0.5, 0.2561]], "relaxed_in": "r²SCAN", "starting_structure": "a calculated one from the Alexandria database"}, "values": {"magnetic_order": "ferromagnetic", "kind_of_order_is_decided_in_this_method": true, "net_moment_μB_per_formula_unit": 4.2, "magnetisation_T": 0.74, "site_moments_μB": {"Hf": -0.04, "Mn": 4.05, "Pt": 0.09}, "spin_polarisation_at_fermi_level_percent": -47, "with_spin_orbit": {"sizes_of_spin_moments_μB": {"Mn": 4.04}, "net_spin_moment_μB_per_formula_unit": 4.21}, "without_it_on_the_same_k_points": {"sizes_of_spin_moments_μB": {"Mn": 4.05}, "net_spin_moment_μB_per_formula_unit": 4.21}, "list_of_orders": [{"order": "parallel spins", "energy_meV_per_magnetic_atom": 0}, {"order": "spins opposed in none of the Mn–Mn pairs at 3.40 Å and half at 5.73 Å", "energy_meV_per_magnetic_atom": 8.4}, {"order": "spins opposed in none of the Mn–Mn pairs at 3.40 Å and all at 5.73 Å", "energy_meV_per_magnetic_atom": 17.9}, {"order": "spins opposed in half of the Mn–Mn pairs at 3.40 Å and none at 5.73 Å", "energy_meV_per_magnetic_atom": 64}, {"order": "spins opposed in all of the Mn–Mn pairs at 3.40 Å and all at 5.73 Å", "energy_meV_per_magnetic_atom": 102}]}, "ground_state": {"method": "r²SCAN", "program": "dft", "energy_above_hull_meV_per_atom": 67}, "notes_on_the_results": {"notes": ["By their coarse meshes of k-points, the list's energies can be several meV off.", "The polarisation is averaged over about 0.1 eV, and is negative since it favours the minority spin.", "This is the lowest state found from seven collinear starts. The list's distances and energies, per Mn, are from rougher runs with fewer k-points, on the structure relaxed from parallel spins. With the two compared states relaxed and with the full k-points, the best other state of short period (spins opposed in none of the pairs at 3.40 Å and all at 5.73 Å) lies 19.8 meV per Mn higher. An order that turns over less often, as with two layers up and two down, or unevenly, as with one spin in four, lies closer to parallel spins, at +8.6 meV per Mn with the full k-points, but isn't counted as the best other state. The list leaves out further states, from +91 up."]}}